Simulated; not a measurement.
{"material": "Rh₂Ge on BeTe(001)", "family": "semiconductors under one contact", "design": {"semiconductor": "BeTe", "face": "(001)", "contact": "Rh2Ge"}, "name": "Rh₂Ge on BeTe(001)", "semiconductor": "BeTe", "semiconductor_face": "(001)", "contact": "Rh2Ge", "contact_structure": "Co₂Si type", "contact_space_group": "Pnma", "spin": "none, so any magnetic order is left out", "terminating_element": null, "segregated_element": null, "method": "Periodic cells of alternating semiconductor and contact, each with two interfaces and its own orientation of the contact, which takes the strain. The learned potential PET-MAD chose each cell's endings and arrangement. Our DFT code then relaxed all but the semiconductor's middle in r²SCAN (PAW, 480 eV). A barrier joins r²SCAN's Fermi level to the bulk's HSE06 band edges through the electrostatic potential in that middle, with spin–orbit coupling in the valence edge. It and the interface energy are means of the cell's two interfaces. The interface energy is against the bulk semiconductor and the strained contact, whose strain energy is the learned potential's, at the chemical potentials given, which are in the middle of any range that is left free, and against the pure element for any added atoms. That with no reservoir has each cell at the potentials that favour it least, of those that the two crystals allow. A relaxation has settled once its forces are under 0.12 eV/Å and the next step promises under 0.03 eV, or once they are under 0.35 eV/Å and two steps have gained under 0.03 eV.", "check_against_measurements": {"summary": "The calculated electron barriers were compared with 84 published values, for cleanly laid metals and a few silicides on 16 semiconductors, and their difference between two semiconductors under one contact was 0.42 eV off (root mean square), or 0.38 eV without two partly finished cases. Diamond, SiC, GaN and ZnO were then set aside, as their barriers had been 0.6 to 1.2 eV off in separate checks of changing the contact, and on the other eleven it was 0.30 eV off, against 0.58 eV for predicting none, with barriers that were 0.16 eV too low on average, and nearly 0.4 eV on ZnS, ZnTe and CdTe. The difference between two contacts on one III–V crystal was worse than predicting none, and so was that between two nitrides or other such compounds on Si or Ge. On Ge, counting a later comparison, six of the seven contacts that were calculated under 0.35 eV measure 0.49 to 0.60. The ordered alloys, InAs, GaSb, AlSb, AlP, BP, BAs, BeTe, CdSe, the polar faces of CdS, compound contacts on any of these but Si and Ge, hole barriers, interface energies and the effect of changing the face are unchecked.", "properties": {"electron barrier": {"bar": "missed, with an error in a change of 0.42 eV, against a bar of 0.40 and 1.50 for predicting no change, once two partly finished cases are counted", "least_change_taken_as_resolved": "0.45 eV"}}, "failed": {"a barrier's change between two contacts on one III–V crystal": "an error in a change of 0.22 eV, against a bar of 0.40 and 0.17 for predicting no change", "a barrier's change between two nitrides or other such compounds on Si or Ge": "an error in a change of 0.36 eV, against a bar of 0.40 and 0.26 for predicting no change"}}, "notes": ["every interface is clean and at 0 K; the search lets the outer 3 to 4 Å of each crystal mix, which for a reactive metal can take up most or all of the contact, as that may be only 11 Å thick", "the search is short and can miss the lowest arrangement, and the barriers have no image lowering or band bending", "the k-mesh is shifted to leave out the zone's centre, so states at a band's very edge aren't sampled; a negative barrier means that the Fermi level lies in the band, and its size is rough", "VASP supplied the band edges' small steps from the k-mesh to the true extrema, and the spin–orbit shift"], "caution": "Some of these results are doubtful; see the notes after them.", "electron_barrier_eV": 2.03, "hole_barrier_eV": 0.38, "hse06_band_gap_eV": 2.41, "interface_energy_J_per_m2": 1.03, "interface_energy_with_no_reservoir_J_per_m2": 1.24, "values_are": "means over the cells", "cells_without_a_result": 0, "barrier_standard_error_eV": 0.16, "barrier_standard_error_is": "from these cells' scatter", "chemical_potentials_against_the_elements_eV": {"Be": -0.47, "Te": -0.47, "Rh": -0.35, "Ge": -0.7}, "cells": [{"contact_face": "(100)", "contact_strains_percent": [5.6, -0.2], "area_angstrom2": 64.1, "formula": "Be33Ge20Rh39Te36", "electron_barrier_eV": 2.2, "hole_barrier_eV": 0.21, "interface_energy_J_per_m2": 0.77, "rough_electron_barriers_at_the_semiconductors_upper_and_lower_faces_from_the_field_in_its_middle_eV": [2.51, 1.89], "k_mesh": [4, 4, 1], "largest_force_eV_per_angstrom": 0.074, "relaxation_settled": true, "thickest_mixed_layer_angstrom": 2.0, "contact_atoms": 59, "contact_atoms_over_3.6_angstrom_from_the_semiconductors": 36, "structure_from_the_learned_potential": {"lattice_angstrom": [[8.005, 0.0, 0.0], [0.0, 8.005, 0.0], [3.858, -1.915, 38.138]], "species": ["Ge", "Ge", "Ge", "Ge", "Rh", "Rh", "Rh", "Rh", "Rh", "Rh", "Ge", "Ge", "Rh", "Rh", "Ge", "Ge", "Rh", "Rh", "Be", "Be", "Te", "Te", "Te", "Te", "Rh", "Be", "Be", "Be", "Te", "Te", "Te", "Te", "Be", "Be", "Be", "Be", "Te", "Te", "Te", "Te", "Be", "Be", "Be", "Be", "Te", "Te", "Te", "Te", "Be", "Be", "Be", "Be", "Te", "Te", "Te", "Te", "Be", "Be", "Be", "Be", "Te", "Te", "Te", "Te", "Be", "Be", "Be", "Be", "Te", "Te", "Te", "Te", "Be", "Be", "Be", "Be", "Te", "Te", "Te", "Te", "Be", "Be", "Be", "Te", "Te", "Te", "Te", "Rh", "Rh", "Rh", "Be", "Rh", "Ge", "Ge", "Rh", "Rh", "Ge", "Ge", "Rh", "Rh", "Rh", "Rh", "Rh", "Rh", "Ge", "Ge", "Ge", "Ge", "Rh", "Rh", "Rh", "Rh", "Rh", "Rh", "Rh", "Rh", "Ge", "Ge", "Ge", "Ge", "Rh", "Rh", "Rh", "Rh", "Rh", "Rh", "Rh", "Rh"], "cartesian_positions_angstrom": [[3.946, 1.902, -16.552], [3.939, 5.909, -16.532], [7.904, 3.904, -16.333], [7.934, 7.904, -16.315], [5.369, 7.905, -16.11], [5.359, 3.906, -16.069], [2.454, 7.903, -15.156], [2.513, 3.895, -15.09], [7.155, 1.905, -14.936], [7.152, 5.898, -14.932], [1.497, 1.919, -14.166], [1.506, 5.886, -14.162], [4.406, 1.856, -14.032], [4.364, 5.895, -13.999], [5.904, 7.889, -13.747], [5.96, 3.898, -13.716], [0.268, 7.915, -13.145], [0.311, 3.901, -13.057], [3.449, 3.882, -13.019], [3.204, 7.97, -13.015], [3.866, 2.0, -11.381], [0.088, 1.856, -11.332], [3.912, 6.03, -11.338], [0.041, 5.982, -11.304], [2.059, 0.042, -11.009], [5.97, 1.935, -9.99], [5.968, 6.033, -9.941], [1.921, 6.005, -9.656], [5.995, 3.982, -8.588], [1.986, 3.888, -8.573], [6.003, 8.001, -8.521], [2.028, 0.01, -8.336], [3.943, 4.003, -7.139], [0.044, 4.009, -7.133], [7.987, 0.01, -7.05], [4.039, 8.002, -7.028], [4.016, 5.984, -5.661], [4.017, 2.018, -5.659], [-0.011, 5.995, -5.667], [-0.013, 2.02, -5.66], [6.004, 2.001, -4.245], [6.004, 6.004, -4.245], [2.001, 2.001, -4.245], [2.001, 6.004, -4.245], [6.004, 4.002, -2.83], [6.004, 8.005, -2.83], [2.001, 4.002, -2.83], [2.001, 8.005, -2.83], [0.0, 0.0, -1.415], [0.0, 4.002, -1.415], [4.002, 0.0, -1.415], [4.002, 4.002, -1.415], [0.0, 2.001, 0.0], [0.0, 6.004, 0.0], [4.002, 2.001, 0.0], [4.002, 6.004, 0.0], [2.001, 6.004, 1.415], [2.001, 2.001, 1.415], [6.004, 6.004, 1.415], [6.004, 2.001, 1.415], [2.001, 8.005, 2.83], [2.001, 4.002, 2.83], [6.004, 8.005, 2.83], [6.004, 4.002, 2.83], [4.002, 4.002, 4.245], [4.002, 0.0, 4.245], [8.005, 4.002, 4.245], [8.005, 0.0, 4.245], [4.023, 5.998, 5.656], [4.022, 2.005, 5.656], [-0.024, 6.004, 5.646], [-0.023, 1.999, 5.646], [2.0, 5.998, 7.047], [2.0, 2.004, 7.049], [6.0, 1.928, 7.142], [6.001, 6.073, 7.144], [1.933, 8.001, 8.41], [1.84, 4.0, 8.427], [6.101, 8.002, 8.602], [5.987, 3.999, 8.564], [3.945, -0.001, 9.648], [3.824, 4.005, 9.688], [6.458, 3.993, 10.992], [3.941, 5.987, 11.161], [3.941, 2.014, 11.162], [0.493, 6.082, 11.192], [0.496, 1.908, 11.194], [6.251, 2.074, 12.298], [6.25, 5.915, 12.3], [0.365, 3.992, 12.927], [2.802, 3.982, 13.037], [0.153, 7.996, 13.058], [5.593, 7.996, 13.547], [5.646, 3.992, 13.616], [3.974, 5.886, 13.908], [3.978, 2.085, 13.917], [1.447, 6.026, 13.974], [1.449, 1.953, 13.979], [7.126, 5.968, 14.878], [7.126, 2.013, 14.878], [2.285, 7.99, 15.144], [2.214, 3.99, 15.205], [5.235, 7.993, 15.914], [5.242, 3.989, 15.978], [7.807, 7.994, 16.213], [7.811, 3.991, 16.257], [3.803, 5.998, 16.435], [3.804, 1.983, 16.442], [1.236, 6.009, 16.819], [1.238, 1.97, 16.819], [6.368, 5.999, 17.571], [6.372, 1.981, 17.576], [3.067, 7.989, 17.793], [3.064, 3.992, 17.805], [0.125, 7.989, 18.669], [0.133, 3.992, 18.682], [5.555, 7.991, 18.852], [5.558, 3.991, 18.846], [1.55, 5.991, 19.238], [1.538, 1.99, 19.238], [4.16, 5.989, 19.416], [4.162, 1.988, 19.402], [7.004, 5.991, 20.274], [7.016, 1.99, 20.288], [2.38, 8.002, 20.465], [2.384, 3.982, 20.47], [5.216, 8.007, 21.342], [5.214, 3.972, 21.342]]}, "structure_relaxed_in_r2scan": {"lattice_angstrom": [[8.005, 0.0, 0.0], [0.0, 8.005, 0.0], [3.877, -1.91, 38.091]], "species": ["Ge", "Ge", "Ge", "Ge", "Rh", "Rh", "Rh", "Rh", "Rh", "Rh", "Ge", "Ge", "Rh", "Rh", "Ge", "Ge", "Rh", "Rh", "Be", "Be", "Te", "Te", "Te", "Te", "Rh", "Be", "Be", "Be", "Te", "Te", "Te", "Te", "Be", "Be", "Be", "Be", "Te", "Te", "Te", "Te", "Be", "Be", "Be", "Be", "Te", "Te", "Te", "Te", "Be", "Be", "Be", "Be", "Te", "Te", "Te", "Te", "Be", "Be", "Be", "Be", "Te", "Te", "Te", "Te", "Be", "Be", "Be", "Be", "Te", "Te", "Te", "Te", "Be", "Be", "Be", "Be", "Te", "Te", "Te", "Te", "Be", "Be", "Be", "Te", "Te", "Te", "Te", "Rh", "Rh", "Rh", "Be", "Rh", "Ge", "Ge", "Rh", "Rh", "Ge", "Ge", "Rh", "Rh", "Rh", "Rh", "Rh", "Rh", "Ge", "Ge", "Ge", "Ge", "Rh", "Rh", "Rh", "Rh", "Rh", "Rh", "Rh", "Rh", "Ge", "Ge", "Ge", "Ge", "Rh", "Rh", "Rh", "Rh", "Rh", "Rh", "Rh", "Rh"], "cartesian_positions_angstrom": [[3.918, 1.896, -16.53], [3.91, 5.903, -16.503], [7.895, 3.905, -16.305], [7.903, 7.905, -16.284], [5.34, 7.896, -16.109], [5.327, 3.901, -16.067], [2.45, 7.907, -15.148], [2.473, 3.901, -15.095], [7.143, 1.915, -14.92], [7.146, 5.893, -14.916], [1.482, 1.915, -14.181], [1.496, 5.894, -14.173], [4.366, 1.883, -14.019], [4.316, 5.904, -13.98], [5.876, 7.909, -13.74], [5.949, 3.913, -13.72], [0.238, 7.918, -13.135], [0.279, 3.911, -13.054], [3.446, 3.876, -13.051], [3.247, 7.96, -13.032], [3.895, 1.979, -11.361], [0.116, 1.843, -11.338], [3.94, 6.038, -11.314], [0.06, 5.983, -11.322], [2.085, 0.034, -11.031], [5.996, 1.918, -9.981], [6.004, 6.042, -9.928], [1.968, 5.996, -9.658], [5.997, 3.977, -8.591], [1.967, 3.89, -8.574], [6.018, 7.998, -8.503], [2.039, 0.006, -8.347], [3.944, 4.002, -7.145], [0.029, 4.012, -7.125], [7.997, 0.008, -7.044], [4.048, 7.995, -7.027], [4.017, 5.976, -5.669], [4.015, 2.019, -5.672], [-0.011, 5.993, -5.67], [-0.011, 2.022, -5.668], [6.004, 2.001, -4.245], [6.004, 6.004, -4.245], [2.001, 2.001, -4.245], [2.001, 6.004, -4.245], [6.004, 4.002, -2.83], [6.004, 8.005, -2.83], [2.001, 4.002, -2.83], [2.001, 8.005, -2.83], [0.0, 0.0, -1.415], [0.0, 4.002, -1.415], [4.002, 0.0, -1.415], [4.002, 4.002, -1.415], [0.0, 2.001, 0.0], [0.0, 6.004, 0.0], [4.002, 2.001, 0.0], [4.002, 6.004, 0.0], [2.001, 6.004, 1.415], [2.001, 2.001, 1.415], [6.004, 6.004, 1.415], [6.004, 2.001, 1.415], [2.001, 8.005, 2.83], [2.001, 4.002, 2.83], [6.004, 8.005, 2.83], [6.004, 4.002, 2.83], [4.002, 4.002, 4.245], [4.002, 0.0, 4.245], [8.005, 4.002, 4.245], [8.005, 0.0, 4.245], [4.01, 6.0, 5.665], [4.01, 2.003, 5.664], [-0.024, 6.005, 5.659], [-0.024, 1.998, 5.659], [1.989, 6.002, 7.053], [1.989, 1.998, 7.053], [5.99, 1.935, 7.123], [5.99, 6.067, 7.124], [1.942, 8.002, 8.452], [1.857, 4.0, 8.437], [6.077, 8.003, 8.573], [5.972, 4.0, 8.534], [3.955, -0.002, 9.69], [3.826, 4.001, 9.715], [6.411, 3.995, 10.95], [3.977, 5.993, 11.172], [3.977, 2.007, 11.172], [0.512, 6.068, 11.188], [0.513, 1.922, 11.188], [6.278, 2.109, 12.306], [6.277, 5.881, 12.305], [0.396, 3.995, 12.967], [2.84, 3.993, 13.051], [0.198, 7.997, 13.029], [5.673, 7.997, 13.552], [5.657, 3.995, 13.651], [4.0, 5.906, 13.911], [4.002, 2.082, 13.914], [1.475, 6.043, 13.987], [1.477, 1.945, 13.985], [7.155, 5.985, 14.867], [7.158, 2.002, 14.866], [2.252, 7.996, 15.176], [2.235, 3.993, 15.2], [5.24, 7.998, 15.917], [5.242, 3.992, 16.005], [7.822, 7.996, 16.225], [7.813, 3.992, 16.242], [3.789, 6.002, 16.42], [3.789, 1.984, 16.425], [1.242, 5.994, 16.843], [1.242, 1.992, 16.848], [6.388, 6.013, 17.552], [6.39, 1.975, 17.556], [3.083, 7.993, 17.778], [3.075, 3.995, 17.792], [0.11, 7.994, 18.68], [0.111, 3.993, 18.671], [5.538, 7.992, 18.821], [5.543, 3.998, 18.81], [1.526, 5.991, 19.253], [1.516, 1.993, 19.256], [4.149, 5.994, 19.399], [4.165, 1.993, 19.385], [6.993, 5.988, 20.236], [6.996, 1.996, 20.252], [2.377, 8.006, 20.441], [2.384, 3.98, 20.443], [5.218, 8.002, 21.301], [5.22, 3.991, 21.295]]}}, {"contact_face": "(011)", "contact_strains_percent": [3.1, -1.0], "area_angstrom2": 96.1, "formula": "Be48Ge32Rh59Te54", "electron_barrier_eV": 2.18, "hole_barrier_eV": 0.23, "interface_energy_J_per_m2": 1.25, "rough_electron_barriers_at_the_semiconductors_upper_and_lower_faces_from_the_field_in_its_middle_eV": [2.08, 2.29], "k_mesh": [6, 2, 1], "largest_force_eV_per_angstrom": 0.074, "relaxation_settled": true, "thickest_mixed_layer_angstrom": 1.1, "contact_atoms": 91, "contact_atoms_over_3.6_angstrom_from_the_semiconductors": 62, "structure_from_the_learned_potential": {"lattice_angstrom": [[4.002, 4.002, 0.0], [-12.007, 12.007, 0.0], [1.467, -0.978, 39.104]], "species": ["Rh", "Rh", "Rh", "Rh", "Rh", "Rh", "Rh", "Ge", "Ge", "Ge", "Rh", "Ge", "Ge", "Ge", "Ge", "Ge", "Rh", "Rh", "Rh", "Rh", "Be", "Rh", "Rh", "Rh", "Te", "Te", "Te", "Te", "Te", "Te", "Be", "Be", "Be", "Be", "Be", "Te", "Te", "Te", "Te", "Te", "Te", "Be", "Be", "Be", "Be", "Be", "Be", "Te", "Te", "Te", "Te", "Te", "Te", "Be", "Be", "Be", "Be", "Be", "Be", "Te", "Te", "Te", "Te", "Te", "Te", "Be", "Be", "Be", "Be", "Be", "Be", "Te", "Te", "Te", "Te", "Te", "Te", "Be", "Be", "Be", "Be", "Be", "Be", "Te", "Te", "Te", "Te", "Te", "Te", "Be", "Be", "Be", "Be", "Be", "Be", "Te", "Te", "Te", "Te", "Te", "Te", "Be", "Be", "Be", "Be", "Be", "Be", "Te", "Te", "Te", "Te", "Te", "Te", "Be", "Be", "Be", "Be", "Be", "Te", "Te", "Te", "Te", "Te", "Te", "Rh", "Rh", "Rh", "Rh", "Rh", "Ge", "Ge", "Ge", "Ge", "Be", "Rh", "Ge", "Ge", "Ge", "Ge", "Rh", "Rh", "Rh", "Rh", "Rh", "Rh", "Rh", "Rh", "Rh", "Rh", "Rh", "Rh", "Rh", "Rh", "Ge", "Ge", "Ge", "Ge", "Ge", "Ge", "Ge", "Ge", "Rh", "Rh", "Rh", "Rh", "Rh", "Rh", "Rh", "Rh", "Rh", "Rh", "Rh", "Rh", "Rh", "Rh", "Rh", "Rh", "Ge", "Ge", "Ge", "Ge", "Ge", "Ge", "Ge", "Ge", "Rh", "Rh", "Rh", "Rh", "Rh", "Rh", "Rh", "Rh"], "cartesian_positions_angstrom": [[1.22, 3.302, -16.174], [-9.95, 10.095, -16.203], [-4.758, 9.273, -16.073], [-3.935, 4.1, -16.052], [-10.99, 12.513, -15.306], [-7.218, 10.35, -15.236], [-5.021, 6.555, -15.138], [0.718, 5.929, -15.11], [-5.402, 11.906, -15.111], [-8.634, 14.684, -15.113], [-1.235, 4.26, -14.997], [-2.522, 8.639, -14.935], [-3.153, 5.531, -14.034], [0.009, 2.41, -14.099], [-9.206, 11.429, -14.054], [-6.149, 8.52, -13.964], [-3.692, 10.654, -13.898], [-7.314, 13.064, -13.934], [2.393, 4.544, -13.886], [-1.14, 6.842, -13.78], [0.169, 4.688, -13.212], [-8.56, 9.232, -13.201], [-3.959, 8.029, -13.028], [-9.935, 13.634, -13.01], [-0.196, 0.898, -11.658], [-7.852, 13.371, -11.435], [-3.97, 10.064, -11.355], [-0.109, 6.037, -11.337], [-4.023, 6.005, -11.337], [-7.958, 10.38, -11.031], [2.024, 5.921, -9.956], [-6.008, 6.009, -9.93], [-2.059, 5.984, -9.905], [-5.891, 10.059, -9.842], [-9.962, 10.044, -9.653], [-1.968, 3.964, -8.552], [1.987, 3.941, -8.589], [-5.974, 8.011, -8.496], [-1.992, 8.011, -8.503], [-10.089, 12.09, -8.496], [-5.956, 11.995, -8.375], [0.059, 4.006, -7.132], [3.932, 4.027, -7.117], [-3.963, 3.973, -7.103], [-8.109, 12.018, -7.075], [-3.971, 7.996, -7.069], [-7.953, 8.018, -7.012], [-7.996, 10.019, -5.64], [-8.019, 14.021, -5.659], [-3.993, 5.988, -5.671], [-3.989, 9.993, -5.647], [-0.007, 2.017, -5.66], [-0.003, 5.998, -5.666], [-2.001, 10.006, -4.245], [-6.004, 10.006, -4.245], [2.001, 6.004, -4.245], [-2.001, 6.004, -4.245], [-6.004, 14.008, -4.245], [2.001, 2.001, -4.245], [-6.004, 8.005, -2.83], [-6.004, 12.007, -2.83], [-2.001, 4.002, -2.83], [-2.001, 8.005, -2.83], [-10.006, 12.007, -2.83], [2.001, 4.002, -2.83], [0.0, 8.005, -1.415], [-4.002, 8.005, -1.415], [4.002, 4.002, -1.415], [0.0, 4.002, -1.415], [-4.002, 12.007, -1.415], [-8.005, 12.007, -1.415], [-4.002, 6.004, 0.0], [-4.002, 10.006, 0.0], [0.0, 2.001, 0.0], [0.0, 6.004, 0.0], [-8.005, 10.006, 0.0], [-8.005, 14.008, 0.0], [2.001, 6.004, 1.415], [-2.001, 6.004, 1.415], [-6.004, 14.008, 1.415], [2.001, 2.001, 1.415], [-2.001, 10.006, 1.415], [-6.004, 10.006, 1.415], [-2.001, 4.002, 2.83], [-2.001, 8.005, 2.83], [-10.006, 12.007, 2.83], [2.001, 4.002, 2.83], [-6.004, 8.005, 2.83], [-6.004, 12.007, 2.83], [4.002, 4.002, 4.245], [0.0, 4.002, 4.245], [-4.002, 12.007, 4.245], [-8.005, 12.007, 4.245], [0.0, 8.005, 4.245], [-4.002, 8.005, 4.245], [-0.003, 2.003, 5.644], [-0.017, 6.003, 5.642], [-7.992, 9.999, 5.685], [-7.977, 14.004, 5.644], [-4.015, 6.006, 5.658], [-4.018, 10.009, 5.677], [-2.013, 9.996, 7.074], [-9.981, 13.994, 7.057], [1.982, 5.955, 7.052], [-2.005, 5.988, 7.064], [-10.005, 10.049, 7.122], [-6.009, 10.034, 7.139], [2.07, 3.981, 8.429], [-10.024, 12.05, 8.495], [-1.98, 7.987, 8.495], [-2.055, 3.984, 8.478], [-5.977, 7.97, 8.525], [-6.042, 12.047, 8.595], [0.067, 3.842, 9.661], [-3.938, 7.839, 9.925], [-7.978, 8.025, 9.916], [-0.034, 7.944, 9.969], [-8.163, 12.093, 9.992], [0.054, 1.715, 10.869], [-4.09, 9.908, 11.223], [0.118, 5.796, 11.208], [-8.12, 10.043, 11.357], [-3.802, 5.922, 11.461], [-8.315, 14.109, 11.518], [-1.628, 2.296, 12.753], [-6.036, 10.639, 12.854], [1.478, 2.245, 12.924], [-1.688, 5.361, 13.224], [-5.222, 7.434, 13.311], [-5.813, 12.934, 13.462], [-2.831, 9.714, 13.634], [0.263, 6.662, 13.911], [2.643, 4.215, 13.872], [-7.934, 11.498, 13.813], [-7.992, 13.889, 14.198], [-0.541, 3.518, 14.515], [-3.565, 6.319, 14.62], [-10.006, 12.449, 14.472], [-6.382, 9.206, 14.634], [-1.711, 7.893, 14.704], [-4.095, 11.531, 14.655], [-9.204, 10.251, 15.373], [-2.999, 4.164, 15.62], [-4.192, 8.84, 15.656], [1.581, 2.932, 15.638], [-6.667, 11.583, 15.687], [0.046, 0.383, 15.885], [-0.558, 5.6, 15.942], [-5.772, 6.437, 15.971], [-6.846, 8.929, 16.94], [-0.85, 2.912, 16.928], [-9.125, 12.69, 16.771], [-3.062, 6.646, 17.022], [-7.247, 14.209, 16.848], [-1.162, 8.254, 17.07], [-4.412, 10.989, 17.016], [1.61, 5.042, 16.992], [-7.89, 10.909, 17.927], [-1.823, 4.852, 18.119], [-5.045, 7.675, 18.084], [0.937, 1.637, 18.02], [-5.483, 12.963, 18.023], [0.579, 6.962, 18.182], [-3.111, 9.258, 18.206], [2.834, 3.223, 18.147], [-10.436, 11.444, 19.004], [-4.39, 5.45, 19.186], [-5.653, 10.242, 19.078], [0.38, 4.244, 19.134], [-7.957, 12.994, 19.383], [-1.916, 6.996, 19.537], [-7.188, 7.753, 19.463], [-1.174, 1.762, 19.48], [-8.168, 10.268, 20.317], [-2.13, 4.273, 20.49], [1.539, 1.961, 20.391], [-4.435, 7.968, 20.449], [3.464, 3.558, 20.511], [-2.503, 9.546, 20.584], [-5.736, 12.361, 20.45], [0.282, 6.37, 20.58], [-9.159, 12.204, 21.473], [-3.163, 6.206, 21.625], [-6.403, 9.002, 21.522], [-0.368, 2.994, 21.618], [-6.769, 14.302, 21.602], [-0.755, 8.272, 21.763], [-4.484, 10.567, 21.638], [1.518, 4.577, 21.685], [0.256, 0.787, 22.645], [-5.767, 6.788, 22.675], [-6.946, 11.587, 22.584], [-0.931, 5.554, 22.76]]}, "structure_relaxed_in_r2scan": {"lattice_angstrom": [[4.002, 4.002, 0.0], [-12.007, 12.007, 0.0], [1.488, -1.002, 39.077]], "species": ["Rh", "Rh", "Rh", "Rh", "Rh", "Rh", "Rh", "Ge", "Ge", "Ge", "Rh", "Ge", "Ge", "Ge", "Ge", "Ge", "Rh", "Rh", "Rh", "Rh", "Be", "Rh", "Rh", "Rh", "Te", "Te", "Te", "Te", "Te", "Te", "Be", "Be", "Be", "Be", "Be", "Te", "Te", "Te", "Te", "Te", "Te", "Be", "Be", "Be", "Be", "Be", "Be", "Te", "Te", "Te", "Te", "Te", "Te", "Be", "Be", "Be", "Be", "Be", "Be", "Te", "Te", "Te", "Te", "Te", "Te", "Be", "Be", "Be", "Be", "Be", "Be", "Te", "Te", "Te", "Te", "Te", "Te", "Be", "Be", "Be", "Be", "Be", "Be", "Te", "Te", "Te", "Te", "Te", "Te", "Be", "Be", "Be", "Be", "Be", "Be", "Te", "Te", "Te", "Te", "Te", "Te", "Be", "Be", "Be", "Be", "Be", "Be", "Te", "Te", "Te", "Te", "Te", "Te", "Be", "Be", "Be", "Be", "Be", "Te", "Te", "Te", "Te", "Te", "Te", "Rh", "Rh", "Rh", "Rh", "Rh", "Ge", "Ge", "Ge", "Ge", "Be", "Rh", "Ge", "Ge", "Ge", "Ge", "Rh", "Rh", "Rh", "Rh", "Rh", "Rh", "Rh", "Rh", "Rh", "Rh", "Rh", "Rh", "Rh", "Rh", "Ge", "Ge", "Ge", "Ge", "Ge", "Ge", "Ge", "Ge", "Rh", "Rh", "Rh", "Rh", "Rh", "Rh", "Rh", "Rh", "Rh", "Rh", "Rh", "Rh", "Rh", "Rh", "Rh", "Rh", "Ge", "Ge", "Ge", "Ge", "Ge", "Ge", "Ge", "Ge", "Rh", "Rh", "Rh", "Rh", "Rh", "Rh", "Rh", "Rh"], "cartesian_positions_angstrom": [[1.229, 3.286, -16.159], [-9.942, 10.088, -16.153], [-4.747, 9.257, -16.044], [-3.923, 4.1, -16.026], [-11.022, 12.519, -15.315], [-7.208, 10.344, -15.245], [-5.004, 6.544, -15.135], [0.734, 5.946, -15.09], [-5.392, 11.898, -15.089], [-8.645, 14.66, -15.102], [-1.208, 4.283, -15.0], [-2.521, 8.638, -14.929], [-3.154, 5.498, -13.981], [0.008, 2.42, -14.087], [-9.211, 11.445, -14.052], [-6.152, 8.493, -13.972], [-3.704, 10.628, -13.874], [-7.339, 13.065, -13.92], [2.388, 4.568, -13.916], [-1.13, 6.838, -13.776], [0.178, 4.704, -13.15], [-8.577, 9.258, -13.212], [-3.955, 7.996, -13.012], [-9.923, 13.638, -13.022], [-0.231, 0.991, -11.662], [-7.858, 13.323, -11.399], [-3.961, 10.006, -11.34], [-0.126, 6.103, -11.308], [-4.0, 5.974, -11.31], [-7.956, 10.362, -11.022], [1.988, 5.96, -9.924], [-6.002, 5.999, -9.906], [-2.045, 5.994, -9.874], [-5.886, 10.05, -9.822], [-9.977, 10.016, -9.674], [-1.968, 3.972, -8.534], [1.982, 3.944, -8.607], [-5.977, 8.007, -8.495], [-1.991, 8.011, -8.489], [-10.082, 12.074, -8.506], [-5.952, 11.994, -8.377], [0.061, 4.008, -7.12], [3.931, 4.031, -7.119], [-3.965, 3.975, -7.088], [-8.104, 12.012, -7.073], [-3.975, 8.001, -7.062], [-7.953, 8.017, -7.008], [-7.997, 10.019, -5.641], [-8.022, 14.023, -5.67], [-3.995, 5.992, -5.673], [-3.991, 9.997, -5.649], [-0.004, 2.015, -5.667], [-0.001, 5.996, -5.67], [-2.001, 10.006, -4.245], [-6.004, 10.006, -4.245], [2.001, 6.004, -4.245], [-2.001, 6.004, -4.245], [-6.004, 14.008, -4.245], [2.001, 2.001, -4.245], [-6.004, 8.005, -2.83], [-6.004, 12.007, -2.83], [-2.001, 4.002, -2.83], [-2.001, 8.005, -2.83], [-10.006, 12.007, -2.83], [2.001, 4.002, -2.83], [0.0, 8.005, -1.415], [-4.002, 8.005, -1.415], [4.002, 4.002, -1.415], [0.0, 4.002, -1.415], [-4.002, 12.007, -1.415], [-8.005, 12.007, -1.415], [-4.002, 6.004, 0.0], [-4.002, 10.006, 0.0], [0.0, 2.001, 0.0], [0.0, 6.004, 0.0], [-8.005, 10.006, 0.0], [-8.005, 14.008, 0.0], [2.001, 6.004, 1.415], [-2.001, 6.004, 1.415], [-6.004, 14.008, 1.415], [2.001, 2.001, 1.415], [-2.001, 10.006, 1.415], [-6.004, 10.006, 1.415], [-2.001, 4.002, 2.83], [-2.001, 8.005, 2.83], [-10.006, 12.007, 2.83], [2.001, 4.002, 2.83], [-6.004, 8.005, 2.83], [-6.004, 12.007, 2.83], [4.002, 4.002, 4.245], [0.0, 4.002, 4.245], [-4.002, 12.007, 4.245], [-8.005, 12.007, 4.245], [0.0, 8.005, 4.245], [-4.002, 8.005, 4.245], [-0.002, 2.005, 5.653], [-0.015, 6.003, 5.648], [-8.002, 10.003, 5.694], [-7.984, 14.011, 5.655], [-4.008, 6.007, 5.661], [-4.018, 10.011, 5.681], [-2.006, 9.996, 7.061], [-9.984, 14.002, 7.057], [1.981, 5.966, 7.051], [-2.003, 5.99, 7.065], [-10.015, 10.034, 7.117], [-6.011, 10.036, 7.127], [2.068, 3.998, 8.44], [-10.021, 12.049, 8.492], [-1.971, 7.994, 8.486], [-2.049, 3.992, 8.486], [-5.979, 7.973, 8.506], [-6.052, 12.044, 8.602], [0.054, 3.816, 9.688], [-3.944, 7.849, 9.885], [-7.969, 8.026, 9.897], [-0.028, 7.944, 9.976], [-8.158, 12.057, 9.995], [0.053, 1.669, 10.832], [-4.053, 9.909, 11.165], [0.105, 5.79, 11.211], [-8.084, 10.01, 11.358], [-3.82, 5.962, 11.448], [-8.397, 14.055, 11.53], [-1.652, 2.297, 12.725], [-5.973, 10.624, 12.848], [1.397, 2.196, 12.967], [-1.726, 5.357, 13.256], [-5.234, 7.449, 13.3], [-5.789, 12.925, 13.472], [-2.849, 9.724, 13.596], [0.221, 6.709, 13.872], [2.594, 4.202, 13.827], [-7.881, 11.465, 13.824], [-7.989, 13.857, 14.18], [-0.586, 3.484, 14.533], [-3.611, 6.318, 14.627], [-9.964, 12.418, 14.494], [-6.403, 9.244, 14.654], [-1.757, 7.882, 14.716], [-4.063, 11.55, 14.667], [-9.19, 10.252, 15.381], [-3.011, 4.163, 15.601], [-4.21, 8.869, 15.646], [1.569, 2.977, 15.637], [-6.62, 11.576, 15.712], [0.042, 0.397, 15.811], [-0.567, 5.59, 15.914], [-5.758, 6.418, 15.965], [-6.847, 8.903, 16.963], [-0.846, 2.916, 16.947], [-9.114, 12.71, 16.775], [-3.051, 6.654, 17.02], [-7.243, 14.224, 16.824], [-1.144, 8.249, 17.064], [-4.409, 10.989, 17.024], [1.612, 5.064, 16.977], [-7.877, 10.915, 17.916], [-1.821, 4.855, 18.112], [-5.047, 7.656, 18.07], [0.943, 1.642, 17.989], [-5.49, 12.985, 18.029], [0.583, 6.954, 18.186], [-3.111, 9.232, 18.196], [2.851, 3.24, 18.109], [-10.446, 11.465, 19.0], [-4.408, 5.458, 19.18], [-5.65, 10.25, 19.074], [0.391, 4.274, 19.129], [-7.955, 12.995, 19.379], [-1.902, 6.977, 19.531], [-7.17, 7.721, 19.479], [-1.145, 1.753, 19.483], [-8.178, 10.262, 20.302], [-2.134, 4.256, 20.472], [1.565, 1.991, 20.356], [-4.42, 7.989, 20.438], [3.484, 3.554, 20.49], [-2.495, 9.536, 20.581], [-5.731, 12.35, 20.445], [0.291, 6.351, 20.593], [-9.154, 12.211, 21.446], [-3.165, 6.197, 21.597], [-6.411, 8.999, 21.5], [-0.362, 2.992, 21.592], [-6.739, 14.293, 21.604], [-0.736, 8.268, 21.746], [-4.482, 10.55, 21.635], [1.529, 4.558, 21.686], [0.256, 0.785, 22.589], [-5.768, 6.785, 22.666], [-6.944, 11.582, 22.558], [-0.942, 5.545, 22.752]]}}, {"contact_face": "(001)", "contact_strains_percent": [5.9, 3.1], "area_angstrom2": 96.1, "formula": "Be41Ge40Rh80Te42", "electron_barrier_eV": 1.71, "hole_barrier_eV": 0.7, "interface_energy_J_per_m2": 1.07, "k_mesh": [6, 2, 1], "largest_force_eV_per_angstrom": 0.063, "relaxation_settled": true, "thickest_mixed_layer_angstrom": 0.3, "contact_atoms": 120, "contact_atoms_over_3.6_angstrom_from_the_semiconductors": 90, "structure_from_the_learned_potential": {"lattice_angstrom": [[4.002, 4.002, 0.0], [-12.007, 12.007, 0.0], [-0.409, -3.204, 38.18]], "species": ["Rh", "Rh", "Rh", "Rh", "Ge", "Ge", "Ge", "Ge", "Rh", "Rh", "Rh", "Rh", "Rh", "Rh", "Rh", "Rh", "Ge", "Ge", "Ge", "Ge", "Rh", "Rh", "Rh", "Rh", "Be", "Be", "Te", "Te", "Te", "Te", "Te", "Te", "Be", "Be", "Be", "Be", "Be", "Be", "Te", "Te", "Te", "Te", "Te", "Te", "Be", "Be", "Be", "Be", "Be", "Be", "Te", "Te", "Te", "Te", "Te", "Te", "Be", "Be", "Be", "Be", "Be", "Be", "Te", "Te", "Te", "Te", "Te", "Te", "Be", "Be", "Be", "Be", "Be", "Be", "Te", "Te", "Te", "Te", "Te", "Te", "Be", "Be", "Be", "Be", "Be", "Be", "Te", "Te", "Te", "Te", "Te", "Te", "Be", "Be", "Be", "Be", "Be", "Be", "Te", "Te", "Te", "Te", "Te", "Te", "Be", "Be", "Rh", "Rh", "Rh", "Be", "Rh", "Ge", "Ge", "Ge", "Ge", "Rh", "Rh", "Rh", "Rh", "Rh", "Rh", "Rh", "Rh", "Ge", "Ge", "Ge", "Ge", "Rh", "Rh", "Rh", "Rh", "Rh", "Rh", "Rh", "Rh", "Ge", "Ge", "Ge", "Ge", "Rh", "Rh", "Rh", "Rh", "Rh", "Rh", "Rh", "Rh", "Ge", "Ge", "Ge", "Ge", "Rh", "Rh", "Rh", "Rh", "Rh", "Rh", "Rh", "Rh", "Ge", "Ge", "Ge", "Ge", "Rh", "Rh", "Rh", "Rh", "Rh", "Rh", "Rh", "Rh", "Ge", "Ge", "Ge", "Ge", "Rh", "Rh", "Rh", "Rh", "Rh", "Rh", "Rh", "Rh", "Ge", "Ge", "Ge", "Ge", "Rh", "Rh", "Rh", "Rh", "Rh", "Rh", "Rh", "Rh", "Ge", "Ge", "Ge", "Ge", "Rh", "Rh", "Rh", "Rh"], "cartesian_positions_angstrom": [[-1.83, 9.549, -13.399], [-4.83, 12.497, -13.257], [-7.864, 15.508, -13.17], [1.203, 6.523, -13.198], [-6.347, 8.076, -12.67], [-3.414, 5.069, -12.579], [-9.289, 10.935, -12.386], [-0.32, 1.996, -12.327], [-4.624, 9.727, -12.457], [-7.551, 12.648, -12.285], [-1.64, 6.824, -12.328], [1.429, 3.716, -12.12], [-4.36, 7.025, -11.366], [-7.332, 9.887, -11.208], [-10.379, 12.849, -11.15], [-1.537, 4.187, -11.194], [0.212, 5.782, -11.128], [-2.659, 8.778, -11.252], [-8.627, 14.548, -11.071], [-5.62, 11.637, -11.083], [-3.161, 11.104, -10.678], [-6.302, 14.15, -10.287], [2.366, 5.63, -10.25], [-4.256, 4.394, -10.326], [-2.612, 6.053, -10.191], [-5.442, 6.113, -9.555], [-10.091, 12.107, -8.604], [-1.893, 3.69, -8.614], [-6.101, 8.304, -8.564], [2.052, 3.788, -8.439], [-6.09, 12.252, -8.425], [-1.971, 7.672, -8.338], [-3.931, 3.884, -7.1], [-8.111, 12.074, -7.132], [-12.016, 12.025, -7.077], [0.091, 3.972, -7.084], [-4.041, 12.09, -7.085], [-4.086, 8.039, -7.103], [-8.018, 10.068, -5.665], [-8.007, 14.028, -5.648], [-4.002, 5.974, -5.724], [-4.012, 10.033, -5.695], [-0.001, 2.0, -5.647], [0.029, 5.95, -5.642], [-2.001, 10.006, -4.245], [-6.004, 10.006, -4.245], [2.001, 6.004, -4.245], [-2.001, 6.004, -4.245], [-6.004, 14.008, -4.245], [2.001, 2.001, -4.245], [-6.004, 8.005, -2.83], [-6.004, 12.007, -2.83], [-2.001, 4.002, -2.83], [-2.001, 8.005, -2.83], [-10.006, 12.007, -2.83], [2.001, 4.002, -2.83], [0.0, 8.005, -1.415], [-4.002, 8.005, -1.415], [4.002, 4.002, -1.415], [0.0, 4.002, -1.415], [-4.002, 12.007, -1.415], [-8.005, 12.007, -1.415], [-4.002, 6.004, 0.0], [-4.002, 10.006, 0.0], [0.0, 2.001, 0.0], [0.0, 6.004, 0.0], [-8.005, 10.006, 0.0], [-8.005, 14.008, 0.0], [2.001, 6.004, 1.415], [-2.001, 6.004, 1.415], [-6.004, 14.008, 1.415], [2.001, 2.001, 1.415], [-2.001, 10.006, 1.415], [-6.004, 10.006, 1.415], [-2.001, 4.002, 2.83], [-2.001, 8.005, 2.83], [-10.006, 12.007, 2.83], [2.001, 4.002, 2.83], [-6.004, 8.005, 2.83], [-6.004, 12.007, 2.83], [4.002, 4.002, 4.245], [0.0, 4.002, 4.245], [-4.002, 12.007, 4.245], [-8.005, 12.007, 4.245], [0.0, 8.005, 4.245], [-4.002, 8.005, 4.245], [0.002, 1.999, 5.662], [0.061, 5.976, 5.655], [-8.103, 10.03, 5.668], [-8.031, 14.017, 5.667], [-3.939, 5.985, 5.689], [-4.04, 10.017, 5.671], [-2.0, 9.974, 6.996], [-6.12, 10.145, 7.042], [2.038, 5.918, 7.12], [-10.027, 14.019, 7.116], [-10.101, 10.13, 7.177], [-1.869, 5.913, 7.119], [-6.094, 8.055, 8.338], [-1.711, 7.964, 8.368], [-6.233, 12.112, 8.482], [2.188, 3.957, 8.487], [-1.711, 3.891, 8.636], [-10.098, 12.114, 8.68], [-4.071, 7.532, 9.596], [-4.097, 4.683, 10.243], [0.336, 3.701, 10.314], [-8.149, 12.344, 10.403], [-2.447, 6.347, 10.483], [-6.977, 7.668, 10.555], [-5.231, 9.227, 10.675], [-8.584, 14.696, 11.163], [-5.77, 11.712, 11.237], [0.152, 5.868, 11.176], [-2.867, 8.754, 11.319], [-2.24, 3.596, 11.22], [-10.904, 12.476, 11.213], [-5.117, 6.449, 11.407], [-8.005, 9.461, 11.473], [2.231, 4.649, 12.197], [-0.863, 7.764, 12.4], [-3.813, 10.739, 12.48], [-6.704, 13.678, 12.447], [-0.048, 2.403, 12.402], [-9.06, 11.507, 12.574], [-3.097, 5.47, 12.656], [-6.096, 8.471, 12.804], [-0.575, 4.885, 13.248], [-9.552, 13.966, 13.283], [-6.573, 10.956, 13.441], [-3.616, 7.939, 13.464], [-2.56, 2.899, 13.903], [-5.59, 5.963, 14.124], [-8.538, 8.952, 14.132], [-11.563, 11.981, 13.911], [-1.052, 7.449, 14.822], [-4.06, 10.494, 14.927], [-7.072, 13.477, 14.823], [1.957, 4.443, 14.636], [-2.759, 5.674, 14.996], [-5.793, 8.753, 15.146], [-8.844, 11.744, 14.983], [0.205, 2.694, 14.851], [0.026, 5.475, 15.953], [-2.979, 8.528, 16.109], [-6.022, 11.562, 16.117], [-9.023, 14.539, 15.979], [-1.716, 3.699, 16.129], [-4.69, 6.763, 16.227], [-7.786, 9.842, 16.28], [-10.794, 12.792, 16.18], [-4.217, 4.247, 16.963], [-7.257, 7.31, 17.07], [-10.279, 10.306, 16.999], [-1.246, 1.242, 16.881], [-2.2, 6.249, 17.644], [-5.238, 9.324, 17.761], [-8.28, 12.312, 17.705], [0.758, 3.251, 17.624], [0.277, 5.746, 18.367], [-2.745, 8.82, 18.475], [-5.774, 11.82, 18.51], [-8.766, 14.777, 18.408], [-1.978, 3.478, 18.546], [-4.985, 6.524, 18.591], [-8.025, 9.558, 18.672], [-11.026, 12.53, 18.617], [-0.798, 7.697, 19.631], [-3.823, 10.762, 19.744], [-6.828, 13.768, 19.718], [2.219, 4.715, 19.641], [-3.041, 5.424, 19.768], [-6.073, 8.473, 19.873], [-9.084, 11.513, 19.896], [-0.037, 2.471, 19.845], [-0.526, 4.935, 20.548], [-3.597, 7.971, 20.57], [-6.592, 11.008, 20.675], [-9.556, 13.996, 20.632], [-2.53, 2.94, 21.249], [-5.554, 5.954, 21.24], [-8.611, 9.017, 21.362], [-11.561, 12.002, 21.374], [-1.046, 7.432, 22.006], [-4.152, 10.524, 22.112], [-7.081, 13.528, 22.139], [2.002, 4.456, 22.076], [-2.784, 5.704, 22.136], [-5.871, 8.733, 22.266], [-8.844, 11.775, 22.313], [0.233, 2.718, 22.268], [0.03, 5.489, 23.24], [-3.014, 8.55, 23.168], [-6.054, 11.587, 23.389], [-9.004, 14.547, 23.407], [-1.74, 3.767, 23.414], [-4.725, 6.796, 23.36], [-7.788, 9.835, 23.522], [-10.763, 12.802, 23.626], [-4.233, 4.301, 24.117], [-7.279, 7.277, 24.261], [-10.272, 10.31, 24.378], [-1.216, 1.307, 24.314]]}, "structure_relaxed_in_r2scan": {"lattice_angstrom": [[4.002, 4.002, 0.0], [-12.007, 12.007, 0.0], [-0.381, -3.206, 38.141]], "species": ["Rh", "Rh", "Rh", "Rh", "Ge", "Ge", "Ge", "Ge", "Rh", "Rh", "Rh", "Rh", "Rh", "Rh", "Rh", "Rh", "Ge", "Ge", "Ge", "Ge", "Rh", "Rh", "Rh", "Rh", "Be", "Be", "Te", "Te", "Te", "Te", "Te", "Te", "Be", "Be", "Be", "Be", "Be", "Be", "Te", "Te", "Te", "Te", "Te", "Te", "Be", "Be", "Be", "Be", "Be", "Be", "Te", "Te", "Te", "Te", "Te", "Te", "Be", "Be", "Be", "Be", "Be", "Be", "Te", "Te", "Te", "Te", "Te", "Te", "Be", "Be", "Be", "Be", "Be", "Be", "Te", "Te", "Te", "Te", "Te", "Te", "Be", "Be", "Be", "Be", "Be", "Be", "Te", "Te", "Te", "Te", "Te", "Te", "Be", "Be", "Be", "Be", "Be", "Be", "Te", "Te", "Te", "Te", "Te", "Te", "Be", "Be", "Rh", "Rh", "Rh", "Be", "Rh", "Ge", "Ge", "Ge", "Ge", "Rh", "Rh", "Rh", "Rh", "Rh", "Rh", "Rh", "Rh", "Ge", "Ge", "Ge", "Ge", "Rh", "Rh", "Rh", "Rh", "Rh", "Rh", "Rh", "Rh", "Ge", "Ge", "Ge", "Ge", "Rh", "Rh", "Rh", "Rh", "Rh", "Rh", "Rh", "Rh", "Ge", "Ge", "Ge", "Ge", "Rh", "Rh", "Rh", "Rh", "Rh", "Rh", "Rh", "Rh", "Ge", "Ge", "Ge", "Ge", "Rh", "Rh", "Rh", "Rh", "Rh", "Rh", "Rh", "Rh", "Ge", "Ge", "Ge", "Ge", "Rh", "Rh", "Rh", "Rh", "Rh", "Rh", "Rh", "Rh", "Ge", "Ge", "Ge", "Ge", "Rh", "Rh", "Rh", "Rh", "Rh", "Rh", "Rh", "Rh", "Ge", "Ge", "Ge", "Ge", "Rh", "Rh", "Rh", "Rh"], "cartesian_positions_angstrom": [[-1.82, 9.56, -13.351], [-4.852, 12.536, -13.235], [-7.864, 15.527, -13.134], [1.169, 6.542, -13.174], [-6.368, 8.114, -12.616], [-3.424, 5.04, -12.568], [-9.298, 10.96, -12.387], [-0.341, 2.017, -12.314], [-4.618, 9.774, -12.45], [-7.594, 12.711, -12.319], [-1.673, 6.778, -12.335], [1.411, 3.761, -12.171], [-4.365, 7.04, -11.38], [-7.346, 9.919, -11.214], [-10.378, 12.874, -11.148], [-1.542, 4.19, -11.156], [0.223, 5.772, -11.084], [-2.668, 8.766, -11.242], [-8.647, 14.593, -11.039], [-5.642, 11.675, -11.099], [-3.117, 11.079, -10.625], [-6.309, 14.162, -10.3], [2.397, 5.572, -10.215], [-4.303, 4.356, -10.361], [-2.677, 6.034, -10.153], [-5.363, 6.12, -9.548], [-10.096, 12.097, -8.602], [-1.862, 3.627, -8.592], [-6.103, 8.306, -8.538], [2.058, 3.771, -8.375], [-6.089, 12.246, -8.426], [-1.956, 7.622, -8.327], [-3.894, 3.858, -7.092], [-8.112, 12.083, -7.132], [-12.008, 12.024, -7.048], [0.07, 3.962, -7.067], [-4.044, 12.102, -7.081], [-4.058, 8.039, -7.105], [-8.017, 10.077, -5.663], [-8.008, 14.022, -5.637], [-4.0, 5.961, -5.726], [-4.016, 10.04, -5.695], [0.004, 1.993, -5.631], [0.028, 5.937, -5.624], [-2.001, 10.006, -4.245], [-6.004, 10.006, -4.245], [2.001, 6.004, -4.245], [-2.001, 6.004, -4.245], [-6.004, 14.008, -4.245], [2.001, 2.001, -4.245], [-6.004, 8.005, -2.83], [-6.004, 12.007, -2.83], [-2.001, 4.002, -2.83], [-2.001, 8.005, -2.83], [-10.006, 12.007, -2.83], [2.001, 4.002, -2.83], [0.0, 8.005, -1.415], [-4.002, 8.005, -1.415], [4.002, 4.002, -1.415], [0.0, 4.002, -1.415], [-4.002, 12.007, -1.415], [-8.005, 12.007, -1.415], [-4.002, 6.004, 0.0], [-4.002, 10.006, 0.0], [0.0, 2.001, 0.0], [0.0, 6.004, 0.0], [-8.005, 10.006, 0.0], [-8.005, 14.008, 0.0], [2.001, 6.004, 1.415], [-2.001, 6.004, 1.415], [-6.004, 14.008, 1.415], [2.001, 2.001, 1.415], [-2.001, 10.006, 1.415], [-6.004, 10.006, 1.415], [-2.001, 4.002, 2.83], [-2.001, 8.005, 2.83], [-10.006, 12.007, 2.83], [2.001, 4.002, 2.83], [-6.004, 8.005, 2.83], [-6.004, 12.007, 2.83], [4.002, 4.002, 4.245], [0.0, 4.002, 4.245], [-4.002, 12.007, 4.245], [-8.005, 12.007, 4.245], [0.0, 8.005, 4.245], [-4.002, 8.005, 4.245], [0.005, 1.998, 5.648], [0.07, 5.977, 5.636], [-8.107, 10.038, 5.668], [-8.033, 14.023, 5.654], [-3.934, 5.987, 5.709], [-4.04, 10.026, 5.678], [-2.007, 9.972, 7.035], [-6.124, 10.17, 7.034], [2.043, 5.946, 7.099], [-10.034, 14.031, 7.086], [-10.117, 10.155, 7.171], [-1.84, 5.896, 7.124], [-6.116, 8.11, 8.325], [-1.609, 7.957, 8.378], [-6.251, 12.145, 8.473], [2.201, 3.967, 8.422], [-1.636, 3.873, 8.632], [-10.112, 12.137, 8.672], [-4.22, 7.389, 9.661], [-4.082, 4.765, 10.23], [0.405, 3.667, 10.283], [-8.177, 12.349, 10.398], [-2.435, 6.428, 10.495], [-6.92, 7.575, 10.57], [-5.224, 9.165, 10.732], [-8.599, 14.695, 11.16], [-5.789, 11.658, 11.181], [0.184, 5.848, 11.149], [-2.857, 8.745, 11.29], [-2.236, 3.61, 11.189], [-10.912, 12.458, 11.218], [-5.123, 6.413, 11.501], [-8.046, 9.389, 11.436], [2.213, 4.654, 12.26], [-0.818, 7.757, 12.427], [-3.833, 10.709, 12.511], [-6.734, 13.656, 12.454], [-0.056, 2.414, 12.395], [-9.055, 11.46, 12.552], [-3.039, 5.461, 12.661], [-6.151, 8.464, 12.824], [-0.569, 4.89, 13.236], [-9.567, 13.934, 13.251], [-6.59, 10.929, 13.38], [-3.638, 7.921, 13.422], [-2.55, 2.892, 13.93], [-5.626, 5.91, 14.196], [-8.565, 8.914, 14.123], [-11.579, 11.948, 13.923], [-1.037, 7.448, 14.828], [-4.066, 10.47, 14.936], [-7.083, 13.461, 14.817], [1.961, 4.432, 14.669], [-2.745, 5.699, 15.008], [-5.8, 8.754, 15.147], [-8.848, 11.74, 14.968], [0.217, 2.688, 14.858], [0.013, 5.458, 15.962], [-3.021, 8.471, 16.128], [-6.06, 11.527, 16.095], [-9.046, 14.499, 15.979], [-1.726, 3.693, 16.121], [-4.72, 6.744, 16.241], [-7.815, 9.812, 16.258], [-10.806, 12.756, 16.158], [-4.209, 4.273, 16.94], [-7.242, 7.311, 17.037], [-10.267, 10.302, 16.96], [-1.229, 1.253, 16.86], [-2.173, 6.248, 17.666], [-5.221, 9.346, 17.768], [-8.264, 12.321, 17.71], [0.774, 3.264, 17.638], [0.293, 5.742, 18.366], [-2.735, 8.83, 18.478], [-5.771, 11.822, 18.485], [-8.763, 14.774, 18.398], [-1.967, 3.468, 18.535], [-4.98, 6.532, 18.602], [-8.03, 9.562, 18.655], [-11.025, 12.522, 18.591], [-0.804, 7.685, 19.611], [-3.826, 10.766, 19.732], [-6.818, 13.771, 19.701], [2.235, 4.718, 19.631], [-3.05, 5.4, 19.758], [-6.084, 8.478, 19.844], [-9.085, 11.517, 19.876], [-0.027, 2.462, 19.829], [-0.54, 4.913, 20.509], [-3.615, 7.966, 20.55], [-6.603, 10.997, 20.631], [-9.567, 13.983, 20.59], [-2.557, 2.942, 21.264], [-5.552, 5.923, 21.255], [-8.609, 9.006, 21.348], [-11.565, 11.987, 21.372], [-1.037, 7.464, 21.99], [-4.124, 10.535, 22.102], [-7.062, 13.557, 22.122], [2.011, 4.472, 22.06], [-2.746, 5.745, 22.108], [-5.838, 8.75, 22.229], [-8.802, 11.796, 22.283], [0.251, 2.742, 22.239], [0.015, 5.49, 23.206], [-3.028, 8.563, 23.179], [-6.043, 11.616, 23.343], [-9.011, 14.544, 23.379], [-1.736, 3.768, 23.395], [-4.714, 6.803, 23.337], [-7.755, 9.848, 23.469], [-10.751, 12.808, 23.562], [-4.202, 4.346, 24.059], [-7.246, 7.317, 24.229], [-10.261, 10.355, 24.332], [-1.196, 1.299, 24.262]]}}], "notes_on_the_results": {"notes": ["in cells 1 and 2 the two interfaces together are rich in the semiconductor's anions, as the search could choose among a face's endings and add atoms; a real contact with fewer to draw on could have another barrier", "at hole barriers under 0.00 eV the Fermi level is inside r²SCAN's own valence band, whose holes may hold the barrier up", "in 1 of its 3 cells the two crystals have mixed, so the interface isn't abrupt: the barrier there is that of the mixed layer found, and not of the contact's own crystal and face, and the interface energy includes the heat of that reaction, as far as this thin cell and short search let it go", "the search could add or remove atoms at the chemical potentials given, as if from a reservoir, and the interface energy includes what that gained; had the two crystals been their only source, with pure elements left over, the same cells would give 1.24 J/m², or less if those elements reacted in turn"]}, "run_times": ["structure search with the learned potential PET-MAD, 4 runs (128 to 203 atoms): 697 to 1,329 s each on 16 vCPUs (AMD EPYC, Intel Xeon).", "r²SCAN relaxation in our DFT code, 3 runs (128 to 203 atoms): 91 to 535 s each on 16 vCPUs (AMD EPYC).", "r²SCAN single point in our DFT code (128 atoms): 1,693 s on 16 vCPUs (Intel Xeon).", "r²SCAN single point in our DFT code, 2 runs (193 to 203 atoms): 177 to 184 s each on 60 vCPUs (AMD EPYC, Intel Xeon)."]}